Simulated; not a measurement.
{"formula": "Zr3C2P", "space_group": "P6_3/mmc", "property": "relaxed structure and formation energy", "method": {"name": "r²SCAN", "program": "dft", "known_error": "On alloys and other crystals with few anions or none in our tests, it missed measured formation enthalpies by 0.05 eV per atom and volumes by 1.5% on average. Its competing phases and elements may have used any of our builds. Put on one zero, their energies agreed within 0.13 meV per atom in nine of ten, but about one magnetic run in fifty ended in another state."}, "notes": ["A learned potential took the relaxation's first steps, and DFT finished it. No distortion of lower symmetry was looked for, except any that an order of spins or orbitals brings, so the crystal may be unstable against one.", "The hull is built from a list of measured and predicted phases of these elements, in the same method. Most of those were relaxed by a learned potential and then loosely by DFT, which in a few left the potential's cell as it was.", "In our tests the cohesive energies of 22 transition metals missed by 0.4 eV per atom on average, and a compound carries its elements' errors in proportion.", "The states at the Fermi level are averaged over about 0.1 eV.", "A label such as Zr1 counts that element's sites, in the structure's order.", "The formation energy is relative to ω-Zr (lower in r²SCAN than its usual form), graphite and black P (measured enthalpies usually start from red P or else from white P, which lies higher).", "Our list of phases has no other structure of this formula, so none was compared."], "structure": {"cell": {"a": 3.425, "c": 17.578}, "sites": [["Zr", "2a", 0, 0, 0], ["Zr", "4f", "1/3", "2/3", 0.1479], ["C", "4f", "1/3", "2/3", 0.5786], ["P", "2b", 0, 0, 0.25]], "relaxed_in": "r²SCAN", "before_relaxation": {"source": "a calculated one from the Open Quantum Materials Database", "space_group": "P6_3/mmc", "cell": {"a": 3.425, "c": 17.655}, "sites": [["Zr", "2a", 0, 0, 0], ["Zr", "4f", "1/3", "2/3", 0.1476], ["C", "4f", "1/3", "2/3", 0.5782], ["P", "2b", 0, 0, 0.25]]}}, "values": {"formation_energy_eV_per_atom": -1.177, "energy_above_hull_meV_per_atom": 10, "cohesive_energy_eV_per_atom": 7.12, "band_gap_eV": 0.0, "states_at_fermi_level_per_eV_per_atom": 0.25, "unenhanced_sommerfeld_coefficient_mJ_per_K2_per_mol_of_atoms": 0.59, "density_g_per_cm3": 6.11, "volume_Å3_per_atom": 14.88, "magnetic_order": "none", "dimensions_of_bonding": 3, "is_polar": false, "nearest_neighbours_Å": {"Zr–C": 2.32, "Zr–P": 2.67}, "neighbours": {"Zr1": "6 C at 2.41 Å and 12 Zr (6 at 3.27 and 6 at 3.43 Å) [ZrC₆ octahedron]", "Zr2": "3 C at 2.32 Å, 3 P at 2.67 Å and 10 Zr (3 at 3.27, 6 at 3.43 and 1 at 3.59 Å) [ZrC₃P₃ octahedron, angles 80 to 95°]", "C": "6 Zr (3 at 2.32 and 3 at 2.41 Å)", "P": "6 Zr at 2.67 Å"}, "lowest_mixture_of_other_formulas": [{"formula": "ZrC", "space_group": "Fm-3m", "share_of_atoms": 0.667, "formation_energy_eV_per_atom": -1.003, "structure_is_from": "the Materials Project"}, {"formula": "ZrP", "space_group": "P6_3/mmc", "share_of_atoms": 0.333, "formation_energy_eV_per_atom": -1.557, "structure_is_from": "the Materials Project"}], "energy_above_that_mixture_meV_per_atom": 10}, "notes_on_the_results": {"notes": ["Through its 6 C, Zr1 shares edges with 12 Zr, and corners with 6 Zr (Zr–C–Zr 177°). Through its 3 C and 3 P, Zr2 shares a face with 1 Zr, edges with 9 Zr, and corners with 9 Zr (Zr–C/P–Zr 137 to 177°).", "The relaxed crystal is itself among the listed phases, one from OQMD.", "No lower state came from starting with parallel spins.", "Its electrons could fill whole bands, but these overlap the next by at least 1.71 eV."]}, "run_times": {"relaxation_and_ground_state": ["The learned potential PET-MAD, first guess at the structure, which DFT may not use (12 atoms): 10 s on 4 vCPUs (AMD EPYC).", "r²SCAN single point, 5 runs (12 atoms): from 8 s (200 k-points, light settings) to 15 s (675 k-points) on 4 vCPUs (AMD EPYC), summing to 62 s.", "r²SCAN relaxation (12 atoms, 363 k-points, 5 steps): 9 s on 16 vCPUs (AMD EPYC).", "r²SCAN single point with band energies (12 atoms, 432 k-points, bands at 135 k-points): 8 s on 16 vCPUs (AMD EPYC).", "Together these used 9.3 vCPU-minutes."]}}